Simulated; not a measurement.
{"formula": "C2H4N4O3S", "space_group": "P2_1/c", "property": "electric field gradients and quadrupole couplings", "method": {"name": "r²SCAN+rVV10", "program": "dft", "known_error": "In our tests on 74 crystals, 83 quadrupole couplings of various elements lay typically 10% from the measured ones, and within 25% four times in five, though small ones can be far off."}, "notes": ["The gradients are for atoms at rest. Vzz is the tensor's principal value of largest size. A coupling is the size of eQVzz/h, for the isotope's tabulated quadrupole moment Q (Stone, IAEA, INDC(NDS)-0833, 2021). A site's number counts its element's sites in the structure's order.", "Our tests had no ²H, and no ¹⁴N in a molecule. Where water or a CH₃, NH₃ or NH₄ group turns, a measured coupling is an average, and can be far smaller.", "The remaining notes are on the crystal's structure and ground state.", "In a crystal of molecules, the gap in r²SCAN+rVV10 was typically 35 to 45% narrower than by G₀W₀ in our tests."], "caution": "Some of these results are doubtful; see the notes after them.", "values": {"sites": {"C1": {"Vzz_1e21_V_per_m2": -2.7, "asymmetry": 0.03}, "C2": {"Vzz_1e21_V_per_m2": 1.64, "asymmetry": 0.73}, "H1": {"Vzz_1e21_V_per_m2": 2.74, "asymmetry": 0.09, "isotope": "2H", "quadrupole_coupling_size_MHz": 0.189, "highest_NQR_line_MHz": 0.146}, "H2": {"Vzz_1e21_V_per_m2": 2.35, "asymmetry": 0.24, "isotope": "2H", "quadrupole_coupling_size_MHz": 0.162, "highest_NQR_line_MHz": 0.131}, "H3": {"Vzz_1e21_V_per_m2": 2.91, "asymmetry": 0.18, "isotope": "2H", "quadrupole_coupling_size_MHz": 0.201, "highest_NQR_line_MHz": 0.16}, "H4": {"Vzz_1e21_V_per_m2": 2.9, "asymmetry": 0.18, "isotope": "2H", "quadrupole_coupling_size_MHz": 0.2, "highest_NQR_line_MHz": 0.16}, "O1": {"Vzz_1e21_V_per_m2": 21.0, "asymmetry": 0.92, "isotope": "17O", "quadrupole_coupling_size_MHz": 13.0, "highest_NQR_line_MHz": 3.49}, "O2": {"Vzz_1e21_V_per_m2": 21.4, "asymmetry": 0.77, "isotope": "17O", "quadrupole_coupling_size_MHz": 13.2, "highest_NQR_line_MHz": 3.64}, "O3": {"Vzz_1e21_V_per_m2": 21.6, "asymmetry": 0.68, "isotope": "17O", "quadrupole_coupling_size_MHz": 13.4, "highest_NQR_line_MHz": 3.73}, "N1": {"Vzz_1e21_V_per_m2": -9.28, "asymmetry": 0.61, "Vzz_axis": "at 38° to its shortest bond (to C)", "isotope": "14N", "quadrupole_coupling_size_MHz": 4.58, "highest_NQR_line_MHz": 4.14}, "N2": {"Vzz_1e21_V_per_m2": -7.48, "asymmetry": 0.9, "Vzz_axis": "at 90° to the line to its nearest atom, an H", "isotope": "14N", "quadrupole_coupling_size_MHz": 3.7, "highest_NQR_line_MHz": 3.6}, "N3": {"Vzz_1e21_V_per_m2": -0.25, "asymmetry": 0.97, "isotope": "14N", "quadrupole_coupling_size_MHz": 0.124, "highest_NQR_line_MHz": 0.123}, "N4": {"Vzz_1e21_V_per_m2": -6.57, "asymmetry": 0.61, "Vzz_axis": "at 88° to the line to its nearest atom, an H", "isotope": "14N", "quadrupole_coupling_size_MHz": 3.25, "highest_NQR_line_MHz": 2.93}, "S": {"Vzz_1e21_V_per_m2": 18.3, "asymmetry": 0.68, "isotope": "33S", "quadrupole_coupling_size_MHz": 30.7, "highest_NQR_line_MHz": 16.5}}}, "structure": {"cell": {"a": 6.519, "b": 8.329, "c": 10.781, "beta": 101.46}, "sites": [["C", "4e", 0.0468, 0.204, 0.2842], ["C", "4e", 0.2556, 0.1559, 0.491], ["H", "4e", 0.0508, 0.6955, 0.3093], ["H", "4e", 0.2804, 0.0932, 0.0145], ["H", "4e", 0.3746, -0.0127, 0.6233], ["H", "4e", 0.4378, 0.1853, 0.6678], ["O", "4e", 0.2469, 0.7148, 0.5018], ["O", "4e", 0.3887, 0.5318, 0.6356], ["O", "4e", 0.4194, 0.7168, 0.1875], ["N", "4e", 0.1061, 0.1619, 0.8396], ["N", "4e", 0.2239, 0.19, 0.9564], ["N", "4e", 0.3501, 0.6761, 0.6071], ["N", "4e", 0.3665, 0.1066, 0.5994], ["S", "4e", 0.1296, 0.0331, 0.3703]], "relaxed_in": "r²SCAN+rVV10", "starting_structure": "a measured one from the Crystallography Open Database"}, "ground_state": {"method": "r²SCAN+rVV10", "program": "dft", "energy_above_hull_meV_per_atom": 451, "magnetic_order": "none"}, "notes_on_the_results": {"notes": ["By Löwdin's projections, N1's p orbital along the axis of Vzz holds 1.54 electrons, and the two across it 1.10 each on average; N2's p orbital along the axis of Vzz holds 1.53 electrons, and the two across it 1.18 each on average; N4's p orbital along the axis of Vzz holds 1.60 electrons, and the two across it 1.30 each on average. These counts move charge from anions to cations, so they compare only between sites with like neighbours, and to about 0.03 electron. In our tests such counts followed large changes of a gradient, but not always those of about 10%.", "Where the asymmetry is near 1, Vzz's sign and axis say little."]}, "run_times": {"this_property": ["r²SCAN+rVV10 single point with electric field gradients (56 atoms, 72 k-points): 16 s on 16 vCPUs (AMD EPYC).", "r²SCAN+rVV10 single point (56 atoms, 72 k-points): 29 s on 16 vCPUs (AMD EPYC).", "Together these used 12 vCPU-minutes."]}}